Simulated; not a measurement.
{"formula": "C11H18INO", "space_group": "P-1", "property": "relaxed structure and formation energy", "method": {"name": "r²SCAN+rVV10", "program": "dft", "known_error": "On molecular and organic crystals with hydrogen in our tests, none with a Hubbard U, it put 14 formation energies 0.1 eV per atom below their measured enthalpies, and made volumes 5% too small, on average. Its competing phases and elements may have used any of our builds. Put on one zero, their energies agreed within 0.13 meV per atom in nine of ten, but about one magnetic run in fifty ended in another state."}, "notes": ["The values with spin–orbit coupling rest on a further run, with no atom moved. All the others leave it out.", "The hull is built from a list of measured and predicted phases of these elements, in the same method. Most of those were relaxed by a learned potential and then loosely by DFT, which in a few left the potential's cell as it was.", "The formation energy leaves out zero-point energy, which matters with so much hydrogen, and in our tests those of compounds rich in N–H bonds lay 0.06 to 0.19 eV per atom below their measured enthalpies.", "The cohesive energy is relative to free atoms, and not to free molecules.", "An organic compound can lie far above the hull and still keep, since its bonds change only over high barriers.", "The groups are judged by their atoms' distances, and leave out bonds to metals.", "A label such as C1 counts that element's sites, in the structure's order.", "The formation energy is relative to graphite, H₂ molecules, O₂ molecules, N₂ molecules and solid I₂.", "Our list of phases has no other structure of this formula, so none was compared.", "In a crystal of molecules, the gap in r²SCAN+rVV10 was typically 35 to 45% narrower than by G₀W₀ in our tests.", "With spin–orbit coupling a gap in r²SCAN+rVV10 is usually too narrow, so it needn't be nearer the real one than the gap without."], "structure": {"cell": {"a": 7.537, "b": 7.66, "c": 10.82, "alpha": 82.93, "beta": 83.61, "gamma": 70.5}, "sites": [["C", "2i", 0.0175, 0.3778, 0.203], ["C", "2i", 0.0534, 0.6944, 0.8847], ["C", "2i", 0.068, 0.2092, 0.0217], ["C", "2i", 0.1805, 0.9458, 0.3405], ["C", "2i", 0.2102, 0.3517, 0.1994], ["C", "2i", 0.2139, 0.6769, 0.4915], ["C", "2i", 0.2412, 0.6415, 0.2594], ["C", "2i", 0.2602, 0.1835, 0.0172], ["C", "2i", 0.2819, 0.4332, 0.2965], ["C", "2i", 0.3314, 0.2531, 0.1064], ["C", "2i", 0.3599, 0.6772, 0.1424], ["H", "2i", 0.0147, 0.1534, 0.952], ["H", "2i", 0.0289, 0.9713, 0.3451], ["H", "2i", 0.0784, 0.5426, 0.7261], ["H", "2i", 0.0648, 0.6911, 0.4933], ["H", "2i", 0.09, 0.7025, 0.2474], ["H", "2i", 0.2033, 0.6755, 0.8786], ["H", "2i", 0.2182, 0.0127, 0.4121], ["H", "2i", 0.2023, 0.4136, 0.3856], ["H", "2i", 0.2306, 0.9942, 0.2492], ["H", "2i", 0.2349, 0.7657, 0.5557], ["H", "2i", 0.2983, 0.5334, 0.5158], ["H", "2i", 0.3173, 0.8236, 0.1072], ["H", "2i", 0.3536, 0.1106, 0.9429], ["H", "2i", 0.3429, 0.5987, 0.0697], ["H", "2i", 0.4183, 0.722, 0.3605], ["H", "2i", 0.4815, 0.2305, 0.105], ["H", "2i", 0.509, 0.6311, 0.1599], ["H", "2i", 0.492, 0.7785, 0.6653], ["O", "2i", 0.4777, 0.3545, 0.31], ["N", "2i", 0.2748, 0.741, 0.3635], ["I", "2i", 0.3102, 0.1455, 0.6461]], "relaxed_in": "r²SCAN+rVV10", "before_relaxation": {"source": "a measured one from the Crystallography Open Database", "space_group": "P-1", "cell": {"a": 7.622, "b": 7.675, "c": 11.095, "alpha": 83.54, "beta": 84, "gamma": 70.64}, "sites": [["C", "2i", 0.0234, 0.3751, 0.2014], ["C", "2i", 0.0486, 0.695, 0.8849], ["C", "2i", 0.0695, 0.2104, 0.0228], ["C", "2i", 0.1863, 0.9411, 0.3411], ["C", "2i", 0.2138, 0.3489, 0.1974], ["C", "2i", 0.2234, 0.6714, 0.4868], ["C", "2i", 0.2445, 0.6374, 0.2592], ["C", "2i", 0.2588, 0.1848, 0.0176], ["C", "2i", 0.2867, 0.4294, 0.2932], ["C", "2i", 0.3315, 0.252, 0.1055], ["C", "2i", 0.3592, 0.6762, 0.1446], ["H", "2i", 0.0206, 0.1632, 0.9632], ["H", "2i", 0.051, 0.9675, 0.3447], ["H", "2i", 0.0579, 0.5585, 0.7363], ["H", "2i", 0.092, 0.6791, 0.4909], ["H", "2i", 0.1096, 0.6922, 0.2433], ["H", "2i", 0.1782, 0.6783, 0.8808], ["H", "2i", 0.2169, 0.0038, 0.4041], ["H", "2i", 0.2201, 0.4111, 0.3738], ["H", "2i", 0.2292, 0.9859, 0.261], ["H", "2i", 0.2401, 0.75, 0.5455], ["H", "2i", 0.3004, 0.5427, 0.5062], ["H", "2i", 0.3168, 0.8093, 0.1198], ["H", "2i", 0.3393, 0.1212, 0.9539], ["H", "2i", 0.3435, 0.6079, 0.0792], ["H", "2i", 0.4, 0.715, 0.358], ["H", "2i", 0.4618, 0.2317, 0.1027], ["H", "2i", 0.4912, 0.6363, 0.1612], ["H", "2i", 0.493, 0.751, 0.671], ["O", "2i", 0.4815, 0.3521, 0.3045], ["N", "2i", 0.2808, 0.736, 0.3617], ["I", "2i", 0.3059, 0.1505, 0.6437]]}}, "values": {"formation_energy_eV_per_atom": -0.188, "energy_above_hull_meV_per_atom": 127, "cohesive_energy_eV_per_atom": 4.44, "band_gap_eV": 3.9, "gap_is_direct": true, "least_direct_gap_eV": 3.9, "density_g_per_cm3": 1.75, "volume_Å3_per_atom": 9.11, "magnetic_order": "none", "formation_energy_with_spin_orbit_eV_per_atom": -0.187, "band_gap_with_spin_orbit_eV": 3.75, "least_direct_gap_with_spin_orbit_eV": 3.75, "covalent_groups_of_non_metals_per_formula_unit": {"C11H18NO": 1}, "dimensions_of_bonding": 0, "is_polar": false, "nearest_neighbours_Å": {"H–O": 0.98, "H–N": 1.04, "C–H": 1.08, "C–C": 1.39, "H–I": 2.56}, "neighbours": {"C1, C2, C3, C8 and C10": "1 H at 1.08 to 1.09 Å and 2 C at 1.39 to 1.40 Å (C–C–C 120 to 121°)", "C4 and C6": "3 H at 1.08 to 1.09 Å and 1 N at 1.49 Å", "C5": "3 C (1 at 1.39, 1 at 1.40 and 1 at 1.52 Å)", "C7": "1 H at 1.09 Å, 2 C at 1.52 and 1.53 Å and 1 N at 1.52 Å", "C9": "1 H at 1.10 Å, 1 O at 1.41 Å and 2 C at 1.52 and 1.53 Å", "C11": "3 H at 1.09 Å and 1 C at 1.52 Å", "H1, H2, H3, H4, H5, H6, H7, H8, H9, H10, H11, H12, H13, H14, H16 and H17": "1 C at 1.08 to 1.10 Å", "H15": "1 N at 1.04 Å, facing 1 I at 2.56 Å (N–H···I 150°)", "H18": "1 O at 0.98 Å, facing 1 I at 2.68 Å (O–H···I 162°)", "O": "1 H at 0.98 Å and 1 C at 1.41 Å", "N": "1 H at 1.04 Å and 3 C (2 at 1.49 and 1 at 1.52 Å)", "I": "1 H at 2.56 Å"}, "lowest_mixture_of_other_formulas": [{"formula": "CH4", "space_group": "I-43m", "share_of_atoms": 0.469, "formation_energy_eV_per_atom": -0.258, "structure_is_from": "the Materials Project"}, {"formula": "C", "share_of_atoms": 0.25}, {"formula": "NH4I", "space_group": "P4/nmm", "share_of_atoms": 0.188, "formation_energy_eV_per_atom": -0.499, "structure_is_from": "the Materials Project"}, {"formula": "H2O", "space_group": "R-3", "share_of_atoms": 0.094, "formation_energy_eV_per_atom": -1.067, "structure_is_from": "the Materials Project"}], "energy_above_that_mixture_meV_per_atom": 127}, "measured": ["Measured at 123 K: a = 7.622 Å, b = 7.675 Å, c = 11.095 Å, α = 83.54°, β = 84.00° and γ = 70.64° (Kennedy et al., Crystal Growth & Design, 2011; COD 4500641). The relaxed volume is 4.0% smaller. In the measured cell, the relaxed fractional coordinates put every atom but H within 0.09 Å of its measured place, and every H within 0.22 Å. A measured place of H is often rough, above all where it was found with X-rays, which hardly see H and put it too near the atom that it is bonded to."], "notes_on_the_results": {"notes": ["DFT reaches this structure both by itself and after a learned potential has taken the relaxation's first steps. No distortion of lower symmetry was looked for, except any that an order of spins or orbitals brings, so the crystal may be unstable against one.", "The strongest bonds, judged by their lengths, form separate C₁₁H₁₈ON groups and single I atoms, and the shortest contact between those is H–H at 2.35 Å. That joins two of one kind of part, and not parts of different kinds. Between atoms other than H it is C–O at 3.27 Å.", "No moments survive from a start with parallel spins.", "The band gap is direct, at a point near k = (0.16, 0.13, −0.01). The valence bands are as high at Γ, to within 0.01 eV. Here k is in the reciprocal axes of the conventional cell."]}, "run_times": {"relaxation_and_ground_state": ["The learned potential PET-MAD, first guess at the structure, which DFT may not use (64 atoms): 38 s on 4 vCPUs (AMD EPYC).", "r²SCAN+rVV10 single point, 3 runs (64 atoms): from 8 s to 12 s (both of those: 18 k-points, spin-polarised) on 16 vCPUs, summing to 28 s.", "r²SCAN+rVV10 relaxation, 4 runs (64 atoms): from 19 s (12 k-points, 11 steps) to 46 s (18 k-points, 13 steps) on 16 vCPUs (Intel Xeon), summing to 2.1 min.", "r²SCAN+rVV10 single point with band energies, 2 runs (64 atoms, 18 k-points): 20 s (bands at 38 k-points) and 30 s (bands at 88 k-points) on 16 vCPUs (Intel Xeon).", "r²SCAN+rVV10+SOC single point with band energies, 2 runs (64 atoms, 12 k-points): 17 s (with a search for the band edges over many further k-points) and 31 s (bands at 16 k-points) on 16 vCPUs.", "Together these used 69 vCPU-minutes."]}}